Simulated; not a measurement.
{"formula": "Cu13SnVAs2S16", "space_group": "Cc", "property": "electric field gradients and quadrupole couplings", "method": {"name": "r²SCAN", "program": "dft", "known_error": "In our tests on 74 crystals, 83 quadrupole couplings of various elements lay typically 10% from the measured ones, and within 25% four times in five, though small ones can be far off."}, "notes": ["The gradients are for atoms at rest. Vzz is the tensor's principal value of largest size. A coupling is the size of eQVzz/h, for the isotope's tabulated quadrupole moment Q (Stone, IAEA, INDC(NDS)-0833, 2021). A site's number counts its element's sites in the structure's order.", "Spin–orbit coupling is left out, which can move the gradients at and beside Sn. In our tests it moved some heavy elements' by next to nothing, and Bi's in Bi₂Se₃ by over half.", "The remaining notes are on the crystal's structure and ground state.", "r²SCAN puts Cu's and Ag's filled d levels too high, so such a compound's gap is typically 0.6 to 1.1 eV too narrow, and can close."], "caution": "Some of these results are doubtful; see the notes after them.", "values": {"sites": {"Cu1": {"Vzz_1e21_V_per_m2": 4.59, "asymmetry": 0.22, "Vzz_axis": "towards a neighbouring S", "isotope": "63Cu", "quadrupole_coupling_size_MHz": 24.4, "highest_NQR_line_MHz": 12.3}, "Cu2": {"Vzz_1e21_V_per_m2": 6.45, "asymmetry": 0.64, "Vzz_axis": "at 83° to its shortest bond (to S)", "isotope": "63Cu", "quadrupole_coupling_size_MHz": 34.3, "highest_NQR_line_MHz": 18.3}, "Cu3": {"Vzz_1e21_V_per_m2": 6.48, "asymmetry": 0.65, "Vzz_axis": "at 83° to its shortest bond (to S)", "isotope": "63Cu", "quadrupole_coupling_size_MHz": 34.4, "highest_NQR_line_MHz": 18.4}, "Cu4": {"Vzz_1e21_V_per_m2": 2.95, "asymmetry": 0.04, "Vzz_axis": "towards a neighbouring S", "isotope": "63Cu", "quadrupole_coupling_size_MHz": 15.7, "highest_NQR_line_MHz": 7.85}, "Cu5": {"Vzz_1e21_V_per_m2": -1.74, "asymmetry": 0.85, "Vzz_axis": "at 61° to its shortest bond (to S)", "isotope": "63Cu", "quadrupole_coupling_size_MHz": 9.26, "highest_NQR_line_MHz": 5.16}, "Cu6": {"Vzz_1e21_V_per_m2": 6.3, "asymmetry": 0.66, "Vzz_axis": "at 83° to its shortest bond (to S)", "isotope": "63Cu", "quadrupole_coupling_size_MHz": 33.5, "highest_NQR_line_MHz": 17.9}, "Cu7": {"Vzz_1e21_V_per_m2": 6.09, "asymmetry": 0.48, "Vzz_axis": "at 81° to its shortest bond (to S)", "isotope": "63Cu", "quadrupole_coupling_size_MHz": 32.4, "highest_NQR_line_MHz": 16.8}, "Cu8": {"Vzz_1e21_V_per_m2": -2.12, "asymmetry": 0.31, "Vzz_axis": "at 87° to its shortest bond (to S)", "isotope": "63Cu", "quadrupole_coupling_size_MHz": 11.3, "highest_NQR_line_MHz": 5.73}, "Cu9": {"Vzz_1e21_V_per_m2": 3.79, "asymmetry": 0.23, "Vzz_axis": "towards a neighbouring S", "isotope": "63Cu", "quadrupole_coupling_size_MHz": 20.2, "highest_NQR_line_MHz": 10.2}, "Cu10": {"Vzz_1e21_V_per_m2": 3.81, "asymmetry": 0.28, "Vzz_axis": "towards a neighbouring S", "isotope": "63Cu", "quadrupole_coupling_size_MHz": 20.3, "highest_NQR_line_MHz": 10.3}, "Cu11": {"Vzz_1e21_V_per_m2": 6.69, "asymmetry": 0.65, "Vzz_axis": "at 82° to its shortest bond (to S)", "isotope": "63Cu", "quadrupole_coupling_size_MHz": 35.6, "highest_NQR_line_MHz": 19.0}, "Cu12": {"Vzz_1e21_V_per_m2": 5.75, "asymmetry": 0.48, "Vzz_axis": "at 39° to its shortest bond (to S)", "isotope": "63Cu", "quadrupole_coupling_size_MHz": 30.6, "highest_NQR_line_MHz": 15.9}, "Cu13": {"Vzz_1e21_V_per_m2": -2.28, "asymmetry": 0.77, "Vzz_axis": "at 59° to its shortest bond (to S)", "isotope": "63Cu", "quadrupole_coupling_size_MHz": 12.1, "highest_NQR_line_MHz": 6.63}, "Sn": {"Vzz_1e21_V_per_m2": 0.82, "asymmetry": 0.64}, "V": {"Vzz_1e21_V_per_m2": 0.2, "asymmetry": 0.28, "isotope": "51V", "quadrupole_coupling_size_MHz": 0.253, "highest_NQR_line_MHz": 0.054}, "As1": {"Vzz_1e21_V_per_m2": -0.41, "asymmetry": 0.16, "isotope": "75As", "quadrupole_coupling_size_MHz": 3.12, "highest_NQR_line_MHz": 1.57}, "As2": {"Vzz_1e21_V_per_m2": 0.26, "asymmetry": 0.99, "isotope": "75As", "quadrupole_coupling_size_MHz": 1.97, "highest_NQR_line_MHz": 1.14}, "S1": {"Vzz_1e21_V_per_m2": -0.58, "asymmetry": 0.14, "isotope": "33S", "quadrupole_coupling_size_MHz": 0.972, "highest_NQR_line_MHz": 0.488}, "S2": {"Vzz_1e21_V_per_m2": 0.46, "asymmetry": 0.53, "isotope": "33S", "quadrupole_coupling_size_MHz": 0.771, "highest_NQR_line_MHz": 0.404}, "S3": {"Vzz_1e21_V_per_m2": 18.0, "asymmetry": 0.03, "isotope": "33S", "quadrupole_coupling_size_MHz": 30.1, "highest_NQR_line_MHz": 15.1}, "S4": {"Vzz_1e21_V_per_m2": 0.61, "asymmetry": 0.25, "isotope": "33S", "quadrupole_coupling_size_MHz": 1.03, "highest_NQR_line_MHz": 0.521}, "S5": {"Vzz_1e21_V_per_m2": 9.62, "asymmetry": 0.09, "isotope": "33S", "quadrupole_coupling_size_MHz": 16.1, "highest_NQR_line_MHz": 8.08}, "S6": {"Vzz_1e21_V_per_m2": 18.2, "asymmetry": 0.11, "isotope": "33S", "quadrupole_coupling_size_MHz": 30.5, "highest_NQR_line_MHz": 15.3}, "S7": {"Vzz_1e21_V_per_m2": 9.34, "asymmetry": 0.09, "isotope": "33S", "quadrupole_coupling_size_MHz": 15.7, "highest_NQR_line_MHz": 7.85}, "S8": {"Vzz_1e21_V_per_m2": 18.0, "asymmetry": 0.04, "isotope": "33S", "quadrupole_coupling_size_MHz": 30.3, "highest_NQR_line_MHz": 15.1}, "S9": {"Vzz_1e21_V_per_m2": 18.9, "asymmetry": 0.12, "isotope": "33S", "quadrupole_coupling_size_MHz": 31.7, "highest_NQR_line_MHz": 15.9}, "S10": {"Vzz_1e21_V_per_m2": 18.4, "asymmetry": 0.04, "isotope": "33S", "quadrupole_coupling_size_MHz": 30.8, "highest_NQR_line_MHz": 15.4}, "S11": {"Vzz_1e21_V_per_m2": 10.1, "asymmetry": 0.25, "isotope": "33S", "quadrupole_coupling_size_MHz": 17.0, "highest_NQR_line_MHz": 8.57}, "S12": {"Vzz_1e21_V_per_m2": 18.7, "asymmetry": 0.1, "isotope": "33S", "quadrupole_coupling_size_MHz": 31.3, "highest_NQR_line_MHz": 15.7}, "S13": {"Vzz_1e21_V_per_m2": 18.7, "asymmetry": 0.08, "isotope": "33S", "quadrupole_coupling_size_MHz": 31.4, "highest_NQR_line_MHz": 15.7}, "S14": {"Vzz_1e21_V_per_m2": 18.5, "asymmetry": 0.11, "isotope": "33S", "quadrupole_coupling_size_MHz": 31.1, "highest_NQR_line_MHz": 15.6}, "S15": {"Vzz_1e21_V_per_m2": 0.55, "asymmetry": 0.29, "isotope": "33S", "quadrupole_coupling_size_MHz": 0.928, "highest_NQR_line_MHz": 0.471}, "S16": {"Vzz_1e21_V_per_m2": 10.2, "asymmetry": 0.18, "isotope": "33S", "quadrupole_coupling_size_MHz": 17.1, "highest_NQR_line_MHz": 8.62}}}, "structure": {"cell": {"a": 14.976, "b": 14.977, "c": 10.616, "beta": 89.99}, "sites": [["Cu", "4a", -0.0033, -0.0003, -0.0023], ["Cu", "4a", -0.0008, 0.2511, 0.495], ["Cu", "4a", -0.0014, 0.2516, 0.0041], ["Cu", "4a", 0, 0.5003, 0], ["Cu", "4a", 0.1256, 0.3778, 0.2482], ["Cu", "4a", 0.1293, 0.1238, 0.7494], ["Cu", "4a", 0.1283, 0.378, 0.7502], ["Cu", "4a", 0.2528, 0.0018, 0.5001], ["Cu", "4a", 0.252, 0.2506, 0.5035], ["Cu", "4a", 0.2519, 0.2525, -0.0028], ["Cu", "4a", 0.3742, 0.1211, 0.25], ["Cu", "4a", 0.3722, 0.3781, 0.249], ["Cu", "4a", 0.3723, 0.3752, 0.7511], ["Sn", "4a", 0.1253, 0.1253, 0.2493], ["V", "4a", 0.0003, 0.2505, 0.7496], ["As", "4a", 0.2497, 0.4999, 0.4995], ["As", "4a", 0.3758, 0.1249, 0.7497], ["S", "4a", 0.0009, 0.1296, 0.6288], ["S", "4a", 0.0011, 0.3714, 0.63], ["S", "4a", -0.0001, 0.3781, 0.1265], ["S", "4a", 0.1205, 0.251, 0.8712], ["S", "4a", 0.1246, 0.004, 0.8843], ["S", "4a", 0.1251, 0.4995, 0.3791], ["S", "4a", 0.1285, 0.2572, 0.3799], ["S", "4a", 0.2478, 0.3753, 0.1205], ["S", "4a", 0.2508, 0.3767, 0.6219], ["S", "4a", 0.2537, 0.1257, 0.6221], ["S", "4a", 0.2555, 0.127, 0.1161], ["S", "4a", 0.3739, 0.2495, 0.8706], ["S", "4a", 0.3732, 0.4972, 0.8766], ["S", "4a", 0.3771, 0.0025, 0.8754], ["S", "4a", 0.3787, 0.2492, 0.3683], ["S", "4a", 0.4927, 0.3766, 0.621]], "relaxed_in": "r²SCAN", "starting_structure": "a calculated one from the Materials Project"}, "ground_state": {"method": "r²SCAN", "program": "dft", "energy_above_hull_meV_per_atom": 19, "magnetic_order": "none"}, "notes_on_the_results": {"notes": ["By Löwdin's projections, Cu11's d orbitals hold 9.74 electrons, and dxy + dx²−y² − (dxz + dyz)/2 − dz² is +0.09, with z along the axis of Vzz; Cu2's d orbitals hold 9.74 electrons, and dxy + dx²−y² − (dxz + dyz)/2 − dz² is +0.08, with z along the axis of Vzz; Cu3's d orbitals hold 9.74 electrons, and dxy + dx²−y² − (dxz + dyz)/2 − dz² is +0.08, with z along the axis of Vzz. These counts move charge from anions to cations, so they compare only between sites with like neighbours, and to about 0.03 electron. A positive imbalance makes Vzz more positive, but uneven p orbitals, which aren't counted, often outweigh it.", "Where the asymmetry is near 1, Vzz's sign and axis say little."]}, "run_times": {"this_property": ["r²SCAN single point with electric field gradients (66 atoms, 32 k-points): 73 s on 16 vCPUs (AMD EPYC).", "r²SCAN single point (66 atoms, 32 k-points): 4.9 min on 16 vCPUs (Intel Xeon).", "Together these used 98 vCPU-minutes."]}}